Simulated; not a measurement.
{"formula": "YCo3P2", "space_group": "C2/m", "property": "orbital make-up of the electronic states", "method": {"name": "r²SCAN, with Löwdin's projections of the states", "program": "our DFT code", "known_error": "In our tests on 61 crystals, our DFT code and VASP agreed within 0.05 eV on a centre and 1 point on a share nine times in ten, but another choice of orbitals often changes a share by 10 to 60% of itself, and typically moves a centre by 0.1 eV, or by 0.3 for an early metal's d and 0.7 for a metal's p."}, "notes": ["Our DFT code projects the states on free atoms' orbitals, made orthogonal by Löwdin's method, and our own script averages over energy, so counts and shares are approximate.", "A shell's centre is the mean energy of the middle 80% of its filled states, over all its element's atoms, and its marks are the means around their 10% and 90% points. Its count includes its share of the bonds, so a formally empty shell has one too.", "Energies are from the Fermi level, and states are counted down to −12 eV, or −17 for Y 4d and P 3p. A shell may have gaps between its marks, so its centre is a mean and needn't be a level. Weight in a distant band can pull a mark far out, and the centre too.", "Densities of states are of both spins, and are converged to about 5%, except beside narrow peaks and in dips. Those at the Fermi level are averaged over about 0.1 eV, so beside a steep edge they take in its tail.", "The rest of the states lies in shells that aren't named, such as most elements' outer s, or in no orbital, as between the atoms. Most metals' empty p shells aren't projected on, so their neighbours' counts and shares take in part of that weight.", "The d shell of Y is wide enough to take in part of the neighbours' states, so its weight in the filled states and at the Fermi level can be too high.", "The remaining notes are on the crystal's structure and ground state.", "r²SCAN puts the magnetic metals Cr, Fe and Co too low in energy beside many of their compounds, so one that has been made can seem unstable, most of all where that element is among its competing phases."], "caution": "The crystal's structure or ground state is in some doubt; see the notes after the results.", "structure": {"cell": {"a": 14.753, "b": 3.633, "c": 9.035, "beta": 106.8}, "sites": [["Y", "2a", 0, 0, 0], ["Y", "4i", 0.1551, 0, 0.6977], ["Co", "2d", 0, 0.5, 0.5], ["Co", "4i", 0.0476, 0, 0.3366], ["Co", "4i", 0.2179, 0, 0.3949], ["Co", "4i", 0.3222, 0, 0.034], ["Co", "4i", 0.373, 0, 0.7883], ["P", "4i", 0.1988, 0, 0.1324], ["P", "4i", 0.3596, 0, 0.5462], ["P", "4i", 0.4679, 0, 0.2245]], "relaxed_in": "r²SCAN", "starting_structure": "a calculated one from the Alexandria database"}, "values": {"filled_shells": {"Y 4d": {"electrons_per_atom": 2.4, "centre_eV": -3.44, "lower_mark_eV": null, "upper_mark_eV": -0.8}, "Co 3d": {"electrons_per_atom": 8.0, "centre_eV": -2.01, "lower_mark_eV": -4.5, "upper_mark_eV": -0.7}, "P 3p": {"electrons_per_atom": 3.7, "centre_eV": -5.06, "lower_mark_eV": -7.1, "upper_mark_eV": -2.4}}, "states_at_the_fermi_level_per_eV_per_atom": 0.37, "mean_states_per_eV_per_atom_in_ranges_from_the_fermi_level": {"−1.5 to 0 eV": 1.2, "−0.3 to 0 eV": 0.52, "0 to 0.3 eV": 0.43, "0 to 1.5 eV": 0.5}, "shares_at_the_fermi_level_percent": {"Co 3d": 73, "P 3p": 11, "Y 4d": 10, "the rest": 6}, "states_at_the_fermi_level_per_eV_per_atom_of_its_element": {"Y 4d": 0.22, "Co 3d": 0.54, "P 3p": 0.12}}, "ground_state": {"method": "r²SCAN", "program": "our DFT code", "energy_above_hull_meV_per_atom": 44, "magnetic_order": "ferrimagnetic", "kind_of_order_is_decided_in_this_method": false}, "notes_on_the_results": {"notes": ["Part of Y 4d lies far down, among the s bands, which pull its lower mark down to −9.7 eV, so that isn't given as a value.", "Within 1.5 eV of the Fermi level the density of states, per eV and atom and averaged over about 0.1 eV, is highest (1.91) at −1.20 eV. It stays above half of that from −2.98 to −0.68 eV, which reaches beyond those 1.5 eV. Within 1.5 eV of the Fermi level it is lowest (0.33) at +1.10 eV.", "The remaining notes are on the crystal's structure and ground state.", "Another structure of this formula, one from the Materials Project in space group Pmmn, lies 36 meV per atom below the crystal.", "DFT often gives a metal weak moments that the real one lacks, so this one's may not be real."]}, "run_times": {"this_property": ["Our DFT code, r²SCAN single point with density of states (18 atoms, 400 k-points, 2,888-point k-mesh for the density of states, spin-polarised): 11 min on 16 vCPUs (Intel Xeon)."]}}